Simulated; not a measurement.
{"material": "amorphous Ge₃₉Se₄₀Te₂₁", "family": "selector and phase-change alloys", "design": {"base": "Se", "second": "Ge", "second_percent": 39, "third": "Te", "third_percent": 21, "fourth": null, "fourth_percent": 0}, "nominal_atomic_percent": {"Ge": 39.0, "Se": 40.0, "Te": 21.0}, "method": "A learned potential (a NEP) cooled 6 melts of about 100 atoms (starting temperature 1200 K) at 0.7 K/ps, under 0.3 GPa, and another, PET-MAD, annealed them. r²SCAN+rVV10 then relaxed each glass's atoms and volume at 0 K. The melts were cooled under a load, which was chosen to bring six trial glasses near their measured densities. So fast a quench leaves more disorder than a real glass has, and the composition may really crystallise or unmix. VASP then calculated the cells in r²SCAN+rVV10 at one k-point, without spin. A learned potential proposes how the ions follow a strain or a field, and directions in which it slides are pinned. That can leave one cell's modulus a fifth too high. The moduli are Voigt's averages, an upper bound. Neighbours are counted within 0.4 Å of the sum of their covalent radii but not across four-membered rings, and their means are over the atoms. The mean bond length averages each kind of bond's median. The formation energy is from the elements' crystals and molecules, with no correction. The electrons' responses are plain r²SCAN's. The spectrum is of independent electrons on a finer mesh, with the empty bands raised by HSE06's shift. Tauc's line is fitted where α is 100,000 to 400,000 per cm. The index is at 1550 nm, from that spectrum alone. The index leaves out the defects' absorption, below the Tauc gap or under 0.25 eV in r²SCAN. A nearly gapless cell's index can be a fifth from the others'.", "check_against_measurements": {"summary": "Against measurements on chalcogenide films and glasses, this method's mean error, and its root-mean-square error in a change, were: density 3% low and 4% (32 cases, and 1 with no value); Young's modulus 14% low and 20% (32 cases); index 7% high and 11% (18 cases); dielectric constant κ 4% high and 24% (8 cases, and 2 with no value); Tauc gap 22% low and 29% (27 cases). Over amorphous materials of all sorts, they were 1% high and 2% for 50 bond lengths, and 1% high and 13% for 53 coordination numbers. Between like materials the Tauc gap did no better than predicting no change. There were too few cases to judge dielectric constant κ. No formation energy or thermal conductivity was compared.", "properties": {"density": {"bar": "met", "least_change_taken_as_resolved": "10%"}, "Young's modulus": {"bar": "missed, with an error in a change of 20%, against a bar of 13% and 44% for predicting no change", "least_change_taken_as_resolved": "22%"}, "refractive index": {"bar": "missed, with an error in a change of 11%, against a bar of 3.5% and 22% for predicting no change", "least_change_taken_as_resolved": "13%"}, "mean bond length": {"bar": "missed, with an error in a change of 2.7% among films, against a bar of 2% and 22% for predicting no change", "least_change_taken_as_resolved": "4%"}, "mean coordination number": {"bar": "missed, with an error in a change of 13% (15% among films), against a bar of 10% and 69% for predicting no change", "least_change_taken_as_resolved": "17%"}}, "failed": {"Tauc gap, between like materials": "an error in a change of 29%, against a bar of 9% and 24% for predicting no change"}}, "remarks": ["Tauc's line is fitted to the cells' mean r²SCAN spectrum of independent electrons, raised by that much, where α is 100,000 to 400,000 cm⁻¹."], "density_g_per_cm3": {"mean": 4.763, "standard_error": 0.026, "cells": 6}, "youngs_modulus_gpa": {"mean": 20.743, "standard_error": 0.592, "cells": 6}, "refractive_index": {"mean": 3.2, "standard_error": 0.051, "cells": 4}, "static_dielectric_constant": {"mean": 14.859, "standard_error": 0.625, "cells": 4}, "tauc_gap_ev": {"mean": 0.893, "standard_error": 0.01, "cells": 4}, "mean_coordination": {"mean": 2.767, "standard_error": 0.012, "cells": 6}, "mean_bond_length_angstrom": {"mean": 2.483, "standard_error": 0.004, "cells": 6}, "formation_energy_ev_per_atom": {"mean": -0.1, "standard_error": 0.002, "cells": 6}, "neighbours": {"Ge": {"Ge": {"number": 0.385, "median_distance_angstrom": 2.495}, "Se": {"number": 2.222, "median_distance_angstrom": 2.402}, "Te": {"number": 1.073, "median_distance_angstrom": 2.634}}, "Se": {"Ge": {"number": 2.167, "median_distance_angstrom": 2.402}}, "Te": {"Ge": {"number": 1.992, "median_distance_angstrom": 2.634}, "Se": {"number": 0.032, "median_distance_angstrom": 2.588}, "Te": {"number": 0.159, "median_distance_angstrom": 2.802}}}, "spectrum": {"note": "Near and below the gap it includes the defect states that so fast a quench leaves.", "photon_energy_ev": [0.4, 0.9, 1.4, 1.9, 2.4, 2.9, 3.4, 3.9], "epsilon_2": [0.0, 0.539, 1.897, 4.964, 6.934, 7.722, 8.252, 9.15]}, "notes_on_the_results": {"remarks": ["HSE06's highest filled and lowest empty levels at Γ, which may be a defect's, lie 1.06, 1.29, 0.68, 0.79 eV apart in the cells. It puts the six levels on each side of the gap 0.41 eV further apart, on average, than r²SCAN does.", "The cells' own indices are 3.074, 3.202, 3.194, 3.325, and those cells' mean density is 4.737 g/cm³."]}, "run_times": ["melt and quench on a learned NEP in LAMMPS, and an anneal on PET-MAD-S 1.6, 6 runs (100 atoms): 1,011 to 1,357 s each on 4 vCPUs (AMD EPYC, Intel Xeon).", "r²SCAN+rVV10 relaxation in VASP, 6 runs (100 atoms): 500 to 824 s each on 16 vCPUs (AMD EPYC, Intel Xeon).", "r²SCAN response to a field in VASP, 4 runs (100 atoms): 1,568 to 3,337 s each on 16 vCPUs (AMD EPYC, Intel Xeon).", "r²SCAN+rVV10 force constants in VASP, 4 runs (100 atoms): 409 to 766 s each on 16 vCPUs (AMD EPYC, Intel Xeon).", "r²SCAN+rVV10 elastic constants in VASP, 6 runs (100 atoms): 538 to 846 s each on 16 vCPUs (AMD EPYC, Intel Xeon).", "HSE06 levels in VASP, 4 runs (100 atoms): 243 to 286 s each on 16 vCPUs (AMD EPYC).", "r²SCAN optical spectrum in VASP, 4 runs (100 atoms): 351 to 716 s each on 16 vCPUs (AMD EPYC, Intel Xeon)."]}